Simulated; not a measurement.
{"formula": "GaSb4F13", "space_group": "I-4", "property": "refractive index and optical absorption", "method": {"name": "r²SCAN by independent particles, moved to HSE06's gap, without excitons, local fields, phonons or spin–orbit coupling", "program": "dft", "known_error": "In our tests on 54 crystals with direct gaps over 1.2 eV, it missed the refractive index measured below the gap by 3% on average, while Abbe numbers were about a quarter too high, and absorption near the edge was often only half the measured."}, "notes": ["The onsets rest on HSE06's gap, which is too narrow in such halides, and leave out excitons, which lower a real edge and so take back part of that error. In our tests on five, that gap lay from 1.5 eV under the measured edge of absorption to 0.3 above it.", "Coordinates of k are in the reciprocal axes of the conventional cell.", "The remaining notes are on the crystal's structure and ground state.", "The gap of a halide in r²SCAN is typically 25 to 35% too narrow, by our tests."], "values": {"refractive_index_at_long_wavelengths": 1.71, "electronic_permittivity": 2.92, "refractive_index_at_589_nm": 1.74, "refractive_index_at_589_nm_by_polarisation": {"across c": 1.73, "along c": 1.77}, "birefringence_at_long_wavelengths": 0.034, "birefringence_at_589_nm": 0.037, "abbe_number": 33, "onset_of_direct_absorption_at_1_per_μm_eV": 5.91, "onset_above_band_gap_eV": 0.12, "onset_of_direct_absorption_at_10_per_μm_eV": 5.97, "direct_absorption_at_589_nm_per_μm": 0, "efficiency_of_an_ideal_solar_cell_0.5_μm_thick_by_direct_absorption_percent": 0.0}, "structure": {"cell": {"a": 9.554, "c": 6.341}, "sites": [["Ga", "2a", 0, 0, 0], ["Sb", "8g", 0.0251, 0.2979, 0.4984], ["F", "2c", 0, 0.5, 0.25], ["F", "8g", 0.0689, 0.8508, 0.6674], ["F", "8g", 0.0847, 0.3688, 0.9005], ["F", "8g", 0.0981, 0.7693, 0.2749]], "relaxed_in": "r²SCAN", "starting_structure": "a guess, made by putting other elements into another crystal's structure, and relaxing or resizing it with learned potentials"}, "ground_state": {"method": "r²SCAN", "program": "dft", "energy_above_hull_meV_per_atom": 99, "magnetic_order": "none"}, "notes_on_the_results": {"notes": ["Every transition is moved up by 0.66 eV, which makes the least direct gap 5.91 eV, as in HSE06. The band gap in HSE06 is 5.78 eV, and without phonons nothing is absorbed between the two.", "The transition across r²SCAN's least direct gap, at the zone-boundary point k = (1, 0, 0), is allowed: its Kane energy 2|p|²/m is 1.12 eV, as a mean over polarisations (0.00 across c and 3.3 along c).", "The polarisations' onsets lie close together: their spread, from where one reaches 1 per μm to where all do, is 0.02 eV.", "Up to 13 eV, the mean ε₂, smoothed by 0.1 eV, has peaks of 4.4 at 6.6 eV and 3.7 at 8.8 eV."]}, "run_times": {"this_property": ["HSE06 single point with band energies (18 atoms, 3×3×3 k-mesh, bands at 4 k-points): 27 s on 16 vCPUs (AMD EPYC).", "r²SCAN single point with independent-particle optics (18 atoms, 81 k-points, 142 bands, k·p interpolation between the k-points): 65 s on 4 vCPUs (AMD EPYC).", "r²SCAN single point with independent-particle optics (18 atoms, 81 k-points, 1 k-point for the optics, 37 empty bands): 32 s on 4 vCPUs (AMD EPYC).", "Together these used 14 vCPU-minutes."]}}